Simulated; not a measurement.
{"formula": "Ag2CdSnSe3S", "space_group": "Cm", "property": "self-trapping of a carrier as a small polaron", "of": {"carrier": "electron"}, "method": {"name": "r²SCAN+rVV10 supercell at one k-point, searched from several distortions in PBEsol, with the carrier's self-interaction avoided by taking its energy from an orbital of the distorted, neutral cell and its forces from a run with a twentieth of it, and corrected for the cell's size", "program": "VASP 6.6.1, with our DFT code for the permittivities, and pydefect 0.10.1 for the correction", "known_error": "In 34 cases in oxides and halides, of which only three were free holes, it agreed with measurement on whether a carrier traps itself."}, "notes": ["A starting distortion around a single atom was calculated for Sn, and for no other element.", "Only a few of the crystal's bonds and sites were distorted, so a trap elsewhere isn't ruled out.", "The values leave out spin–orbit coupling.", "The remaining notes are on the crystal's structure and ground state.", "r²SCAN+rVV10 puts Cu's and Ag's filled d levels too high, so such a compound's gap is typically 0.6 to 1.1 eV too narrow, and can close."], "structure": {"cell": {"a": 8.29, "b": 8.4, "c": 7.368, "beta": 123.9}, "sites": [["Ag", "4b", 0, 0.2329, 0], ["Cd", "2a", 0.4971, 0, 0.4806], ["Sn", "2a", 1.0028, 0, 0.4867], ["Se", "2a", 0.6324, 0, 0.2278], ["Se", "4b", 0.1202, 0.2434, 0.7351], ["S", "2a", 0.1245, 0, 0.253]], "relaxed_in": "r²SCAN+rVV10", "starting_structure": "a calculated one from the Open Quantum Materials Database"}, "values": {"trapping_energy_eV": 0.0}, "ground_state": {"method": "r²SCAN+rVV10", "program": "our DFT code", "energy_above_hull_meV_per_atom": 18, "magnetic_order": "none"}, "notes_on_the_results": {"notes": ["The supercell has 48 atoms, and its images lie 11.2 Å apart. In that cell, at one mean-value k-point, away from Γ, VASP relaxed one starting distortion with PBEsol, in which it never bound the electron, and then that one with r²SCAN+rVV10. In r²SCAN+rVV10, at that k-point, the undistorted cell's lowest empty orbital is 47% on Se, 22% on Sn, 15% on Ag, 11% on S and 6% on Cd, counting only what lies within spheres about the atoms, which would miss much of it if it is s-like.", "No self-trapped electron was found. Held on and around one Sn (one with 1 S and 3 Se neighbours), it costs 0.92 eV more than a free electron at the conduction-band bottom, and is on the verge of spreading out. So the trapping energy is given as 0. A large polaron, wider than the cell, isn't ruled out."]}, "run_times": {"this_property": ["Our DFT code, r²SCAN single point, 2 runs (8 atoms): 12 s (45 k-points) and 30 s (180 k-points) on 4 vCPUs (AMD EPYC).", "Our DFT code, r²SCAN single point with band energies (8 atoms, 120 k-points, bands at 172 k-points): 19 s on 16 vCPUs (AMD EPYC).", "Our DFT code, r²SCAN single point with band energies (8 atoms, 120 k-points, bands at 5 k-points): 21 s on 4 vCPUs (AMD EPYC).", "Our DFT code, r²SCAN DFPT permittivity and Born charges with their ground state (8 atoms, 45 k-points): 2.2 min on 16 vCPUs (AMD EPYC).", "Our DFT code, r²SCAN DFPT Γ-point phonons with their ground state (8 atoms, 45 k-points): 7.6 min on 16 vCPUs (AMD EPYC).", "pydefect, finite-size charge corrections: 2 s on 4 vCPUs (Intel Xeon)."]}}